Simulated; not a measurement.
{"material": "amorphous Hf₇₈Y₁₅Zr₇ oxide", "nominal_atomic_percent": {"Hf": 26.67, "O": 65.81, "Y": 5.13, "Zr": 2.39}, "how_its_cells_were_made": "The learned potential PET-MAD-S 1.6 cooled 6 melts of about 101 atoms (starting temperature 4300 to 4500 K) at 96 to 300 K/ps, with its pressure corrected to DFT's, to 45% of their starting temperature, and then to 300 K in a few ps. VASP, in r²SCAN+rVV10 without spin, then relaxed each glass's atoms and volume at 0 K. Springs kept the hot anions from pairing. So fast a quench leaves more disorder than a real glass has, and the composition may really crystallise or unmix.", "cells": 6, "density": {"method": "The volume that VASP's r²SCAN+rVV10 gave after the learned potential's quench.", "known_error": "It was 4% from the measured density (root mean square) in 45 oxide glasses and dense films.", "g_per_cm3": 8.34}, "thermal_conductivity": {"method": "Calculated by the harmonic theory of Allen and Feldman, in r²SCAN+rVV10 without spin, by our plane-wave PAW DFT code. That relaxed each cell's atoms again at its volume, to 0.003 eV/Å, and found its force constants by perturbation theory, at 500 eV and Γ. They were interpolated to 4×4×4 wavevectors, with the long-ranged forces of the Born charges. A mode's diffusivity sums its couplings to the others by the heat flux, and we gave that sum's delta function a Gaussian's standard deviation of 1.1 meV, which is four spacings of the lower half of the modes. The modes have Bose–Einstein statistics, and the structure is frozen at every temperature. Anharmonicity, the long free paths of sound waves, any electrons' heat and a film's interfaces are left out.", "known_error": "It usually reads low, and it failed its check on films. For about 55 bulk oxide glasses at room temperature, it gave a median 0.8 of the measured value, and 0.65 to 1.1 for eight in ten. About a quarter of those were measured as diffusivities, which we multiplied by our own heat capacities. For 19 oxide and nitride films the median was 0.8 too, but that range was 0.5 to 1.6, and it predicted the changes between one laboratory's films no better than assuming none. In–Zn and In–Ga–Zn oxides read 0.45 to 0.75, and no oxide of Hf or Zr could be checked. Other temperatures are nearly unchecked, and the cold values can be much lower still, as Si₃N₄'s was at 100 K.", "numerical_tests": "In tests on three to fourteen oxide cells each, other k-points, a higher cutoff or HSE06 moved the value at 300 K by under 2%. Twice the atoms moved Al₂O₃'s by 2%, and SiO₂'s by −1 ± 8%. VASP's force constants, with our own sum, agreed within 3% in two cells.", "cautions": ["Some of these results are doubtful; see the notes after them."], "at_300_k_w_per_m_k": 0.825, "its_standard_error_over_the_cells": 0.02, "by_cell_at_300_k_w_per_m_k": {"1": 0.864, "2": 0.771, "3": 0.841, "4": 0.817, "5": 0.79, "6": 0.865}, "thermal_diffusivity_at_300_k_mm2_per_s": 0.336, "by_temperature_w_per_m_k": {"100 K": 0.41, "150 K": 0.565, "200 K": 0.681, "250 K": 0.765, "300 K": 0.825, "400 K": 0.899, "500 K": 0.94, "600 K": 0.964}, "notes_on_the_results": {"cautions": ["In cells 1 and 6, the Bragg reflections are near or over our limit for a glass, so there may be some crystalline order.", "In cell 4, some interpolated modes away from Γ are imaginary, and are left out."]}}, "minimum_thermal_conductivity": {"method": "Cahill and Pohl's formula, for comparison, with the speeds of sound from Voigt's averages of VASP's r²SCAN+rVV10 elastic constants. For those a learned potential proposed how the ions follow a strain.", "known_error": "For about 75 oxides and nitrides, the value at 300 K was a median 1.0 times the measured one, and 0.7 to 1.6 for eight in ten. Such cells' Young's moduli average about a fifth under the measured ones, so the speeds are probably a tenth low.", "longitudinal_and_transverse_speeds_km_per_s": [4.74, 2.47], "at_300_k_w_per_m_k": 0.89, "at_high_temperature_w_per_m_k": 0.98}, "thermodynamics": {"method": "Our harmonic sums over the same r²SCAN+rVV10 modes of our DFT code, at constant volume.", "known_error": "They weren't checked against measurements. They leave out anharmonicity, expansion, the glass transition and the configurational entropy.", "heat_capacity_j_per_g_k": {"100 K": 0.125, "150 K": 0.186, "200 K": 0.233, "250 K": 0.269, "300 K": 0.294, "400 K": 0.327, "500 K": 0.345, "600 K": 0.356}, "vibrational_entropy_at_300_k_j_per_k_and_mole_of_atoms": 20.5, "zero_point_energy_mev_per_atom": 66.2}, "vibrations": {"method": "Our sums over the same harmonic r²SCAN+rVV10 modes and Allen–Feldman diffusivities of our DFT code, with the cells pooled. A participation ratio is 1 where all atoms share a mode's energy equally.", "known_error": "They weren't checked against measurements. In four cells of various glasses, VASP's wavenumbers agreed within about 5 cm⁻¹ (root mean square). So small a cell describes the lowest band poorly, and overstates a localised mode's participation ratio.", "columns": ["per cent of the modes", "their mean diffusivity in mm²/s", "per cent of the conductivity at 300 K", "their mean participation ratio at Γ", "per cent of the infrared intensity at Γ, by the Born charges of every cell"], "by_wavenumber_per_cm": {"0 to 50": [1.9, 0.805, 5.8, 0.18, 0.1], "50 to 100": [8.1, 0.473, 14.7, 0.24, 0.7], "100 to 150": [10.5, 0.396, 15.7, 0.27, 1.4], "150 to 200": [9.2, 0.349, 11.7, 0.33, 3.0], "200 to 250": [8.2, 0.267, 7.8, 0.35, 6.8], "250 to 300": [7.5, 0.26, 6.6, 0.36, 11.8], "300 to 350": [7.0, 0.3, 6.7, 0.35, 16.0], "350 to 400": [6.8, 0.304, 6.2, 0.33, 14.9], "400 to 450": [7.0, 0.317, 6.2, 0.32, 12.0], "450 to 500": [7.0, 0.293, 5.3, 0.32, 11.3], "500 to 550": [6.5, 0.279, 4.3, 0.3, 7.8], "550 to 600": [5.5, 0.288, 3.4, 0.29, 5.1], "600 to 650": [4.1, 0.277, 2.2, 0.27, 3.3], "650 to 700": [3.3, 0.28, 1.6, 0.26, 2.3], "700 to 750": [3.5, 0.253, 1.4, 0.23, 1.6], "750 to 800": [2.2, 0.133, 0.4, 0.13, 1.0], "800 to 850": [1.5, 0.061, 0.1, 0.06, 0.7], "850 to 900": [0.1, 0.029, 0.0, 0.03, 0.1]}}, "dielectric_response": {"method": "Perturbation theory in r²SCAN+rVV10 by our DFT code, on a shifted 2×2×2 mesh, with the ions' part from the harmonic modes at Γ. One soft mode can dominate that part in a cell, so these are medians over every cell.", "known_error": "These weren't themselves checked against measurements. In 356 oxide cells both constants were a median 2% above those of a method in VASP, whose static constant erred by about 25% against measured oxides. That one was 1.6 to 1.8 times too high for five of nine films with much La or Zr, and only 0.4 to 0.6 of the four highest measured constants, those of Nb₂O₅, SrTa₂O₆, LaLuO₃ and a bismuth borate.", "electronic_dielectric_constant": 4.26, "static_dielectric_constant": 19.4, "mean_born_charges_e": {"Hf": 4.95, "O": -2.49, "Y": 3.87, "Zr": 4.93}}, "notes_on_the_results": {"remarks": ["2 of the 6 melts showed Bragg peaks at first, and ended amorphous only when cooled again, faster."]}, "run_times": ["r²SCAN+rVV10 relaxation, perturbation theory with a field and Allen–Feldman sums in our DFT code, 6 runs (100 to 102 atoms): 648 to 1,548 s each on 16 vCPUs (AMD EPYC)."]}